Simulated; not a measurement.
{"film": "amorphous In₂O₃", "defect": "one added H", "method": "Plane-wave PAW DFT in VASP 6.6.1, with the potentials In_d, Ga_d_GW, Zn, O and H, at 450 eV, in a periodic amorphous cell of about 72 metal atoms, made self-consistent at the one k-point (¼, ¼, ¼). Each run begins with a rough one in PBEsol, which in a charged cell gives a BRMIX warning, as it starts from neutral atoms. Every run is a single point at a structure that r²SCAN relaxed in our DFT code, in a cell that a learned potential had quenched. A defect's structure is a minimum from a search about one site. It needn't be the lowest there, nor its charge the stable one. The cell has one defect for about 100 O, and a uniform background cancels any charge. Its O are matched to the perfect film's by the least movement, which also names any vacant site, and a distance from the defect is from the nearest of that site and its H. r²SCAN and LAK are meta-GGAs, and HSE06 is a screened hybrid. A quadrupole coupling, as NMR sees it, is C_Q = eQV_zz/h, where V_zz is the largest principal value in size of the electric field gradient at the nucleus, with the atoms at rest and no spin. η is that tensor's asymmetry, from 0 to 1, and near 1 the sign of C_Q means little. Q is 2.85783 for ²H, −25.58 for ¹⁷O, 772 for ¹¹⁵In, 107 for ⁷¹Ga and 122 for ⁶⁷Zn, in mb (Pyykkö, Mol. Phys. 116, 1328, 2018), the last good to 8%. The cores are frozen, so their polarisation is left out. The atoms described are any H, any hydroxyl's O, the nearest metal to any H on metal and, where electrons are trapped, the nearby metal or pair of metals whose spheres gain most s electrons in r²SCAN. Beside an H, those must also match the metals that hold the electrons in our DFT code. If that leaves no O or no metal, the most changed one is added, which is that within 4 Å whose 1s level the defect moves most, up or down. In, Ga and Zn count as bonded to O within 2.65, 2.35 and 2.5 Å, and to H within 2.45, 2.2 and 2.25, and H to O within 1.3.", "film's_making": "The film is modelled by 7 cubic, periodic and stoichiometric cells of 180 atoms, with no surface and no hydrogen of their own. A learned potential cooled each from a melt, at 30 K/ps from 1,900 to 700 K, at no pressure. Most compositions were cooled more slowly, but those like this one then tend to crystallise. 5 more of this film's cells were dropped for beginning to crystallise. r²SCAN relaxed the cells to zero pressure, though a cube keeps a shear stress of about 1 GPa, and aged them: it put a vacancy (neutral, and +2) or a proton at each O, or a hydride beside each metal atom, relaxed, undid that and relaxed again, and kept any form that was over 0.04 eV lower with no O–O or metal–metal bond. A wider search can still find lower ones. A sputtered or ALD film isn't made so, and its structure may differ.", "known_errors": "Against PySCF's r²SCAN with all electrons in 11 small molecules, the gradients at In, Ga and Zn were on average 10 to 12% too small with the usual potentials, and 2 to 4% with semicore ones, which free the next s and p shells. With either they were about 4% too small at O, and 3% too large at H. In four cells of amorphous InGaZnO₄, semicore potentials raised In's by 10%, Ga's by 9% and Zn's by 4%. No value here is corrected for that. In five defects' cells with the usual potentials, a cutoff of 600 eV or four k-points moved an element's in r²SCAN by under 1% on average. No larger cell was tried, and no second code has repeated a film.", "lab_check": "Against seven measured couplings of Zn, Ga and O in crystalline oxides and hydroxides, r²SCAN's median miss was 20%, which misses our bar of 15%, LAK's 20% and HSE06's 18%. r²SCAN's were 20 to 26% too small at three Ga, 43% at the one Zn, and up to 17% too large at three O. With semicore potentials, which we tried afterwards, its median miss was 18%. We found none at In or H, or in a film.", "series": "Quadrupole couplings: added H atoms in amorphous In₂O₃", "cell": {"name": "cell 6, site 176", "atoms_with_no_defect": "In72 O108", "side_Å": 13.45, "film's_density_g/cm³": 6.77}, "charge": "+1", "hydrogen_is": "a hydroxyl", "atoms_within_4_Å_of_the_defect_or_described_below,_by_their_numbers_in_this_cell,_xyz_in_Å": "H 180: 0.00 0.00 0.00; O 176: -0.39 -0.76 -0.47; O 158: 0.63 1.86 -0.49; O 97: 1.25 -0.74 1.79; In 48: -1.12 -1.72 1.26; In 42: -0.79 1.21 -1.92; In 54: 2.24 0.91 0.64; In 60: 1.31 -1.64 -1.68; O 125: -2.33 1.59 -0.16; O 143: -1.30 -0.01 2.59; O 109: 2.81 -0.42 -0.95; O 101: 0.23 -0.40 -3.08; O 174: 1.30 1.98 2.26; In 56: 0.08 3.36 0.96; O 149: -2.55 -0.03 -2.54; In 61: -2.67 1.44 1.93; O 94: -3.24 -1.40 0.76; In 7: 0.61 0.47 3.54; O 113: 2.13 -3.11 -0.11; In 23: -1.54 -1.78 -3.03; O 153: -0.09 -3.11 -2.29; In 13: -3.81 0.15 -0.75; In 58: 2.76 -2.13 1.74; O 119: -0.87 -3.76 0.59", "about_this_form": ["This form is a minimum in r²SCAN, but not in HSE06. Relaxing it in HSE06 in our DFT code led to another structure, with a move of 0.8 Å. All values here, HSE06's included, are at r²SCAN's structure."], "nuclei": [{"nucleus": "²H of atom 180", "is": "a hydroxyl's H", "neighbours_(and_how_many_O_each_metal_has)": "nearest O at 0.973 and 2.02 Å; its O has In at 2.10 Å (6 O), In at 2.27 Å (6 O), In at 2.48 Å (7 O)", "C_Q_MHz": {"r²SCAN": 0.272, "LAK": 0.271, "HSE06": 0.274}, "η": {"r²SCAN": 0.04, "LAK": 0.04, "HSE06": 0.04}}, {"nucleus": "¹⁷O of atom 176", "is": "a hydroxyl's O", "neighbours_(and_how_many_O_each_metal_has)": "In at 2.10 Å (6 O), In at 2.27 Å (6 O), In at 2.48 Å (7 O); H at 0.973 Å", "from_the_defect_Å": 0.97, "in_the_perfect_film": "In at 2.05 Å (6 O), In at 2.14 Å (6 O), In at 2.24 Å (7 O), In at 2.57 Å (6 O)", "moved_from_there_Å": 0.33, "in_the_perfect_film_in_r²SCAN": {"C_Q_MHz": 3.07, "η": 0.83}, "C_Q_MHz": {"r²SCAN": -5.73, "LAK": -6.11, "HSE06": -5.65}, "η": {"r²SCAN": 0.64, "LAK": 0.54, "HSE06": 0.68}}, {"nucleus": "¹¹⁵In of atom 60", "is": "the most changed metal within 4 Å", "neighbours": "O at 2.07, 2.12, 2.16, 2.27, 2.27 and 2.30 Å; nearest metal In at 3.09 Å", "from_the_defect_Å": 2.69, "in_the_perfect_film": "O at 2.08, 2.14, 2.15, 2.18, 2.29 and 2.33 Å; nearest metal In at 3.05 Å", "moved_from_there_Å": 0.09, "in_the_perfect_film_in_r²SCAN": {"C_Q_MHz": -198, "η": 0.85}, "C_Q_MHz": {"r²SCAN": 257, "LAK": 255, "HSE06": 271}, "η": {"r²SCAN": 0.98, "LAK": 0.99, "HSE06": 0.98}}], "other_atoms_within_4_Å": {"columns": "the atom (and its neighbours), its distance from the defect in Å, C_Q in MHz in the perfect film in r²SCAN, the same here in r²SCAN, LAK and HSE06, and η here in r²SCAN", "rows": ["O 158 (In4) 2.02 2.07 2.03 1.88 2.15 0.45", "O 97 (In4) 2.31 -1.64 -1.82 -1.61 -2.01 0.91", "In 48 (6 O) 2.40 -266 232 229 243 0.55", "In 42 (7 O) 2.40 158 -129 -129 -134 0.86", "In 54 (6 O) 2.50 133 93 94 96 0.23", "O 125 (In4) 2.82 -1.50 -1.52 -1.41 -1.61 0.77", "O 143 (In4) 2.90 -1.48 -1.15 -1.13 -1.18 0.87", "O 109 (In3) 3.00 3.85 3.97 3.66 4.23 0.21", "O 101 (In4) 3.12 -1.79 1.44 1.30 1.54 0.90", "O 174 (In4) 3.28 2.17 2.03 1.91 2.12 0.77", "In 56 (6 O) 3.50 -123 -103 -103 -108 0.59", "O 149 (In4) 3.59 2.14 -1.95 -1.73 -2.11 0.76", "In 61 (6 O) 3.60 158 176 173 185 0.26", "O 94 (In4) 3.61 -1.04 -1.35 -1.21 -1.49 0.24", "In 7 (6 O) 3.63 328 301 298 316 0.65", "O 113 (In4) 3.77 -0.97 -1.07 -0.95 -1.24 0.85", "In 23 (5 O, was 6 O) 3.84 -171 162 160 171 0.76", "O 153 (In4) 3.86 3.42 3.55 3.28 3.76 0.20", "In 13 (6 O) 3.88 152 -150 -150 158 0.99", "In 58 (5 O) 3.90 191 194 192 203 0.57", "O 119 (In4) 3.91 0.92 -1.47 -1.38 -1.59 0.84"]}, "run_times": ["r²SCAN ground state, with core levels and field gradients, in VASP, 2 runs (180 to 181 atoms): 550 to 570 s each on 16 vCPUs (AMD EPYC).", "LAK ground state, with core levels and field gradients, in VASP (181 atoms): 680 s on 16 vCPUs (Intel Xeon).", "HSE06 ground state, with core levels and field gradients, in VASP (181 atoms): 3,103 s on 16 vCPUs (Intel Xeon)."]}